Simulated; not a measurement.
{"formula": "Ni4Cu5", "space_group": "I4/mmm", "property": "orbital make-up of the electronic states", "method": {"name": "r²SCAN, with Löwdin's projections of the states", "program": "our DFT code", "known_error": "In our tests on 61 crystals, our DFT code and VASP agreed within 0.05 eV on a centre and 1 point on a share nine times in ten, but another choice of orbitals often changes a share by 10 to 60% of itself, and typically moves a centre by 0.1 eV, or by 0.3 for an early metal's d and 0.7 for a metal's p."}, "notes": ["Our DFT code projects the states on free atoms' orbitals, made orthogonal by Löwdin's method, and our own script averages over energy, so counts and shares are approximate.", "A shell's centre is the mean energy of the middle 80% of its filled states, over all its element's atoms, and its marks are the means around their 10% and 90% points. Its count includes its share of the bonds, so a formally empty shell has one too.", "Energies are from the Fermi level, and states are counted down to −12 eV. A shell may have gaps between its marks, so its centre is a mean and needn't be a level. Weight in a distant band can pull a mark far out, and the centre too.", "Densities of states are of both spins, and are converged to about 5%, except beside narrow peaks and in dips. Those at the Fermi level are averaged over about 0.1 eV, so beside a steep edge they take in its tail.", "The rest of the states lies in shells that aren't named, such as most elements' outer s, or in no orbital, as between the atoms. Most metals' empty p shells aren't projected on, so their neighbours' counts and shares take in part of that weight."], "caution": "The crystal's structure or ground state is in some doubt; see the notes after the results.", "values": {"filled_shells": {"Ni 3d": {"electrons_per_atom": 8.9, "centre_eV": -1.74, "lower_mark_eV": -3.9, "upper_mark_eV": -0.5}, "Cu 3d": {"electrons_per_atom": 9.8, "centre_eV": -3.04, "lower_mark_eV": -4.5, "upper_mark_eV": -1.4}}, "states_at_the_fermi_level_per_eV_per_atom": 0.84, "mean_states_per_eV_per_atom_in_ranges_from_the_fermi_level": {"−1.5 to 0 eV": 1.78, "−0.3 to 0 eV": 1.0, "0 to 0.3 eV": 0.74, "0 to 1.5 eV": 0.39}, "shares_at_the_fermi_level_percent": {"Ni 3d": 74, "Cu 3d": 11, "the rest": 15}, "states_at_the_fermi_level_per_eV_per_atom_of_its_element": {"Ni 3d": 1.4, "Cu 3d": 0.17}}, "structure": {"cell": {"a": 7.468, "c": 3.533}, "sites": [["Ni", "8h", 0.3335, 0.3335, 0], ["Cu", "2a", 0, 0, 0], ["Cu", "8i", 0.3317, 0, 0]], "relaxed_in": "r²SCAN", "starting_structure": "a calculated one from the Alexandria database"}, "ground_state": {"method": "r²SCAN", "program": "our DFT code", "energy_above_hull_meV_per_atom": 55, "magnetic_order": "ferromagnetic"}, "notes_on_the_results": {"notes": ["Within 1.5 eV of the Fermi level the density of states, per eV and atom and averaged over about 0.1 eV, is highest (2.53) at the lower end of that range. Within 1.5 eV of the Fermi level it is lowest (0.26) at +1.35 eV.", "The remaining notes are on the crystal's structure and ground state.", "Another structure of this formula, one from Alexandria in space group I4/mmm too but with its atoms arranged differently, lies 11 meV per atom below the crystal.", "DFT often gives a metal weak moments that the real one lacks, so this one's may not be real."]}, "run_times": {"this_property": ["Our DFT code, r²SCAN single point with density of states (9 atoms, 11×11×11 k-mesh, 21×21×21 k-mesh for the density of states, spin-polarised): 46 s on 16 vCPUs (AMD EPYC)."]}}